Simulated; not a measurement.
{"material": "Pm-3m PrB₆(111) on Pm-3m HfRu(111)", "family": "joints between two conductors", "design": {"substrate": "HfRu", "film": "PrB6", "fit": 1}, "method": "One abrupt interface between two stoichiometric slabs in vacuum, at 0 K, with the film strained to the substrate. Indices are on the axes of each space group's standard setting. Each crystal was relaxed beforehand in r²SCAN+rVV10 in VASP. The learned potential PET-MAD ranked its faces and endings, and with D3 chose the arrangement, and but for magnetic metals and some other magnets set the film's thinning and inner displacements and each slab's far face, which DFT holds as they are. r²SCAN+rVV10 in our DFT code (PAW, 480 eV, dipole correction) relaxed up to 6 Å on each side of the interface, and the same atoms of each slab alone, for up to three pairs of endings. The values are those of the pair with the highest work of separation less the cost of its two cuts, which is the potential's less what the bare slabs gain in DFT.", "check_against_measurements": {"summary": "The works were compared with published values for 30 pairs. The 6 pairs of solid elements, whose values rest on estimated surface energies, were 0.27 J/m² off (root mean square), but the 24 of a metal on a carbide, nitride or boride, mostly measured as liquid drops and then raised by 28% (the median by which the solid metals' calculated surface energies exceed their liquids' measured surface tensions), were 1.3 J/m² too high on average, and their differences hardly beat predicting none (1.15 against 1.26 J/m²). The work functions of 41 faces, nearly all of elements, were 0.31 eV off, and 0.11 eV too low on average. Works between other compounds, and the distance, are unchecked. About a fifth of the library was added after this comparison: most of its magnets, ordered alloys and semimetals, every crystal of over 24 atoms, and those with Pr, Nd or a noble gas.", "properties": {"work of separation": {"bar": "missed, with an error in a change of 1.18 J/m², against a bar of 0.45 and 1.44 for predicting no change", "least_change_taken_as_resolved": "1.45 J/m²"}, "contact potential": {"bar": "missed, with an error in a change of 0.41 eV, against a bar of 0.30 and 0.82 for predicting no change", "least_change_taken_as_resolved": "0.45 eV"}}}, "warnings": ["The 4f electrons of Pr are held in the core, as for a trivalent atom, by pslibrary's PAW files with an added f projector that was set by agreement with VASP.", "Nothing tests how far the two crystals would react in time, or whether this interface could be grown. Other faces, endings or oxygen contents can give very different values."], "substrate": {"formula": "HfRu", "space_group": "Pm-3m", "lattice_lengths_A": [3.219, 3.219, 3.219], "face": "(111)", "cells_in_the_ending": 1, "outer_planes_before_relaxing": "Ru, Hf at 0.9 Å, Ru at 1.9 Å, Hf at 2.8 Å", "on_the_relaxed_bare_face": "each element's outermost atom lies at a depth of 0.0 Å for Ru and 0.7 Å for Hf", "bare_work_function_eV": 4.18}, "film": {"formula": "PrB6", "space_group": "Pm-3m", "lattice_lengths_A": [4.135, 4.135, 4.135], "face": "(111)", "cells_in_the_ending": 1, "outer_planes_before_relaxing": "B₃, Pr at 0.5 Å, B₃ at 1.0 Å, B₃ at 2.4 Å", "on_the_relaxed_bare_face": "each element's outermost atom lies at a depth of 0.0 Å for B and 0.5 Å for Pr", "note": "The lattice lengths are the unstrained crystal's, and the bare levels the strained film's.", "bare_work_function_eV": 3.9}, "fit": "4 cells of PrB₆(111) on 7 of HfRu(111), with [01-1] along [2-31], in 125.7 Å² and 238 atoms; the film is strained by +3.0% and +3.0% in the plane and −1.8% along its normal", "values": {"work_of_separation_J_per_m2": 3.03, "shortest_distance_across_A": 2.12, "contact_potential_eV": -0.28}, "standard_errors": {}, "definitions": {"work_of_separation_J_per_m2": "The energy to part the interface into two relaxed slabs, with the film still strained.", "shortest_distance_across_A": "The shortest distance between an atom of the substrate and one of the film.", "contact_potential_eV": "The film's work function less the substrate's, on the bare faces that join."}, "search": ["the learned potential PET-MAD, with D3's dispersion, relaxed 32 placings of 2 pairs of endings, and has a work of separation of 3.02 J/m² for this one", "HfRu ends, before relaxing and in one cell of its face, in Ru, Hf at 0.9 Å, Ru at 1.9 Å, Hf at 2.8 Å", "PrB₆ ends, before relaxing and in one cell of its face, in B₃, Pr at 0.5 Å, B₃ at 1.0 Å, B₃ at 2.4 Å", "the potential has no spin, and was given La in place of Pr"], "other_endings": ["in the same DFT with HfRu ending in Hf, Ru at 0.9 Å, Hf at 1.9 Å, Ru at 2.8 Å, which ranks 0.73 J/m² behind: contact potential +0.63 eV and work of separation 2.31 J/m², with a bare work function of 3.27 eV for HfRu and B–Hf nearest across (its joined cell's furthest atom, of B, moved 0.63 Å)"], "bonding": "shortest distance across 2.12 Å (B–Ru, the film's atom first); contacts within 1.17 times their covalent radii and 0.7 Å of both atoms' shortest: B–Ru 13.5 per nm² at 2.12–2.65 Å, B–Hf 6.4 per nm² at 2.42–2.81 Å, Pr–Ru 2.4 per nm² at 2.75–2.78 Å, Pr–Hf 0.8 per nm² at 3.08 Å", "structure": {"cell_A": [[-2.276, 11.829, 0.0], [-9.106, -7.886, 0.0], [0.0, 0.0, 38.4]], "symbols": "Hf Ru Hf Ru Hf Ru Hf Ru Hf Ru Hf Ru Hf Ru Hf Ru Hf Ru Hf Ru Hf Ru Hf Ru Hf Ru Hf Ru Hf Ru Hf Ru Hf Ru Hf Ru Hf Ru Hf Ru Hf Ru Hf Ru Hf Ru Hf Ru Hf Ru Hf Ru Hf Ru Hf Ru Hf Ru Hf Ru Hf Ru Hf Ru Hf Ru Hf Ru Hf Ru Hf Ru Hf Ru Hf Ru Hf Ru Hf Ru Hf Ru Hf Ru Hf Ru Hf Ru Hf Ru Hf Ru Hf Ru Hf Ru Hf Ru B B B Pr B B B B B B Pr B B B B B B Pr B B B B B B Pr B B B B B B Pr B B B B B B Pr B B B B B B Pr B B B B B B Pr B B B B B B Pr B B B B B B Pr B B B B B B Pr B B B B B B Pr B B B B B B Pr B B B B B B Pr B B B B B B Pr B B B B B B Pr B B B B B B Pr B B B B B B Pr B B B B B B Pr B B B B B B Pr B B B", "substrate_atoms": 98, "positions_from_the_learned_potential_A": [[-6.83, -1.32, 7.47], [-4.55, -2.63, 8.4], [-6.83, -3.94, 9.16], [-6.83, -1.32, 10.14], [-4.55, -2.63, 11.07], [-6.83, -3.94, 12.02], [-6.83, -1.31, 12.96], [-4.55, -2.63, 13.89], [-6.82, -3.96, 14.84], [-6.81, -1.3, 15.76], [-4.6, -2.61, 16.73], [-6.84, -3.95, 17.57], [-6.82, -1.33, 18.76], [-4.5, -2.46, 19.44], [-9.1, 2.63, 7.47], [-6.83, 1.31, 8.4], [-9.1, -0.0, 9.16], [-9.11, 2.63, 10.14], [-6.83, 1.31, 11.07], [-9.11, -0.0, 12.02], [-9.11, 2.63, 12.96], [-6.83, 1.31, 13.89], [-9.1, 0.02, 14.84], [-9.12, 2.62, 15.74], [-6.81, 1.31, 16.71], [-9.09, 0.0, 17.57], [-9.15, 2.56, 18.59], [-6.68, 1.32, 19.29], [-4.55, 2.63, 7.47], [-2.27, 1.31, 8.4], [-4.55, -0.0, 9.16], [-4.55, 2.63, 10.14], [-2.28, 1.31, 11.07], [-4.55, -0.0, 12.02], [-4.55, 2.63, 12.96], [-2.28, 1.31, 13.89], [-4.55, 0.01, 14.85], [-4.54, 2.63, 15.74], [-2.24, 1.35, 16.73], [-4.53, 0.03, 17.66], [-4.47, 2.64, 18.59], [-2.17, 1.18, 19.44], [-6.83, 6.57, 7.47], [-4.55, 5.26, 8.4], [-6.83, 3.94, 9.16], [-6.83, 6.57, 10.14], [-4.55, 5.26, 11.07], [-6.83, 3.94, 12.02], [-6.83, 6.57, 12.96], [-4.55, 5.26, 13.89], [-6.83, 3.94, 14.86], [-6.83, 6.59, 15.74], [-4.56, 5.28, 16.71], [-6.83, 3.95, 17.57], [-6.87, 6.65, 18.59], [-4.62, 5.39, 19.29], [-9.1, -5.26, 7.47], [-9.1, 5.26, 8.4], [-11.38, 3.94, 9.16], [-9.11, -5.26, 10.14], [-9.11, 5.26, 11.07], [-11.38, 3.94, 12.02], [-9.11, -5.26, 12.96], [-9.11, 5.26, 13.89], [-11.38, 3.94, 14.85], [-9.11, -5.28, 15.76], [-9.12, 5.25, 16.71], [-11.37, 3.91, 17.66], [-9.14, -5.25, 18.76], [-9.17, 5.15, 19.29], [-2.27, 6.57, 7.47], [-9.1, -2.63, 8.4], [-2.28, 3.94, 9.16], [-2.28, 6.57, 10.14], [-9.11, -2.63, 11.07], [-2.28, 3.94, 12.02], [-2.28, 6.57, 12.96], [-9.11, -2.63, 13.89], [-2.29, 3.94, 14.84], [-2.3, 6.59, 15.76], [-9.11, -2.63, 16.59], [-2.28, 3.96, 17.57], [-2.25, 6.59, 18.75], [-9.1, -2.63, 19.08], [-2.27, -1.32, 7.47], [-2.27, 9.2, 8.4], [-4.55, 7.88, 9.16], [-2.28, -1.32, 10.14], [-2.28, 9.2, 11.07], [-4.55, 7.89, 12.02], [-2.28, -1.31, 12.96], [-2.28, 9.2, 13.89], [-4.56, 7.89, 14.85], [-2.28, -1.31, 15.76], [-2.27, 9.16, 16.73], [-4.59, 7.9, 17.66], [-2.28, -1.32, 18.47], [-2.44, 9.16, 19.45], [-7.75, -5.41, 30.92], [-2.79, 3.91, 30.92], [-1.96, -0.41, 30.93], [-4.55, 1.32, 30.54], [-9.24, -5.7, 30.25], [-1.8, 2.76, 30.26], [-1.46, 1.03, 30.25], [-2.13, 1.8, 28.78], [-0.47, 1.23, 28.77], [-0.8, 2.95, 28.78], [-2.26, -1.3, 28.19], [-3.53, 1.53, 27.83], [-5.22, 2.12, 27.83], [-4.89, 0.36, 27.83], [-5.55, 1.14, 26.39], [-3.87, 0.56, 26.4], [-4.2, 2.3, 26.4], [-1.13, 1.99, 25.9], [-6.96, 0.86, 25.43], [-2.94, -0.51, 25.46], [-3.72, 3.64, 25.45], [-7.82, -5.46, 23.99], [-2.7, 3.81, 24.03], [-1.92, -0.33, 24.05], [-4.58, 1.31, 23.46], [-9.21, -5.8, 23.0], [-1.78, 2.71, 23.08], [-1.45, 0.96, 23.05], [-2.25, 1.75, 21.68], [-0.56, 1.16, 21.43], [-0.79, 2.92, 21.63], [-2.27, -1.3, 21.47], [-3.71, 1.63, 20.78], [-5.29, 2.07, 20.8], [-4.92, 0.31, 20.31], [-4.33, 4.44, 30.92], [-8.49, 5.88, 30.92], [-7.65, 1.57, 30.93], [-10.24, 3.29, 30.54], [-5.83, 4.16, 30.25], [-7.49, 4.73, 30.26], [-7.15, 3.01, 30.25], [-7.82, 3.77, 28.78], [-6.16, 3.2, 28.77], [-6.49, 4.92, 28.78], [-7.95, 0.67, 28.19], [-9.22, 3.5, 27.83], [-10.92, 4.09, 27.83], [-10.58, 2.33, 27.83], [-2.14, 11.0, 26.39], [-9.57, 2.53, 26.4], [-9.9, 4.27, 26.4], [-6.82, 3.96, 25.9], [-3.53, 10.72, 25.46], [-8.65, 1.43, 25.45], [-9.43, 5.63, 25.44], [-4.4, 4.38, 24.04], [-8.4, 5.85, 24.03], [-7.67, 1.66, 24.04], [-10.22, 3.34, 23.46], [-5.81, 4.11, 23.14], [-7.46, 4.77, 23.13], [-7.21, 3.01, 23.14], [-7.84, 3.86, 21.7], [-6.23, 3.13, 21.71], [-6.4, 4.88, 21.7], [-8.19, 0.62, 21.31], [-9.23, 3.58, 20.8], [-10.93, 4.16, 20.33], [-10.41, 2.44, 20.78], [-8.88, 0.5, 30.92], [-3.93, 9.82, 30.92], [-3.1, 5.51, 30.93], [-5.69, 7.24, 30.54], [-10.38, 0.21, 30.25], [-2.94, 8.67, 30.26], [-2.6, 6.95, 30.25], [-3.27, 7.71, 28.78], [-1.6, 7.14, 28.77], [-1.94, 8.87, 28.78], [-3.4, 4.61, 28.19], [-4.67, 7.44, 27.83], [-6.36, 8.03, 27.83], [-6.03, 6.27, 27.83], [-6.69, 7.06, 26.39], [-5.01, 6.47, 26.4], [-5.34, 8.22, 26.4], [-2.27, 7.9, 25.9], [-5.82, -5.02, 25.45], [-4.07, 5.4, 25.44], [-4.89, 9.56, 25.46], [-9.02, 0.46, 24.03], [-3.89, 9.74, 24.05], [-3.1, 5.59, 23.98], [-5.65, 7.2, 23.46], [-10.44, 0.22, 23.07], [-3.01, 8.69, 23.05], [-2.7, 6.97, 22.99], [-3.29, 7.83, 21.43], [-1.64, 7.16, 21.61], [-1.94, 9.0, 21.68], [-3.25, 4.45, 21.31], [-4.61, 7.42, 20.32], [-6.36, 7.82, 20.78], [-5.95, 6.23, 20.8], [-3.19, -1.47, 30.92], [-7.35, -0.03, 30.92], [-6.51, -4.35, 30.93], [-9.1, -2.62, 30.54], [-4.69, -1.76, 30.25], [-6.35, -1.19, 30.26], [-6.02, -2.91, 30.25], [-6.68, -2.15, 28.78], [-5.02, -2.72, 28.77], [-5.35, -0.99, 28.78], [-6.81, -5.24, 28.19], [-8.08, -2.42, 27.83], [-9.78, -1.83, 27.83], [-9.44, -3.59, 27.83], [-1.0, 5.09, 26.39], [-8.43, -3.39, 26.4], [-8.76, -1.64, 26.4], [-5.68, -1.96, 25.9], [-2.38, 4.83, 25.43], [-7.52, -4.45, 25.43], [-8.29, -0.32, 25.43], [-3.28, -1.47, 24.05], [-7.27, -0.07, 23.98], [-6.48, -4.22, 24.03], [-9.09, -2.62, 23.53], [-4.63, -1.71, 23.04], [-6.28, -1.11, 22.99], [-5.98, -2.87, 23.07], [-6.65, -2.12, 21.61], [-4.9, -2.8, 21.68], [-5.24, -1.04, 21.43], [-6.76, -5.01, 21.31], [-8.13, -2.37, 20.91], [-9.79, -1.88, 20.91], [-9.38, -3.57, 20.92]], "relaxed_positions_A": [[-6.83, -1.32, 7.47], [-4.55, -2.63, 8.4], [-6.83, -3.94, 9.16], [-6.83, -1.32, 10.14], [-4.55, -2.63, 11.07], [-6.83, -3.94, 12.02], [-6.83, -1.31, 12.96], [-4.55, -2.63, 13.89], [-6.82, -3.95, 14.84], [-6.82, -1.3, 15.74], [-4.6, -2.61, 16.71], [-6.84, -3.95, 17.54], [-6.81, -1.32, 18.73], [-4.49, -2.43, 19.42], [-9.1, 2.63, 7.47], [-6.83, 1.31, 8.4], [-9.1, -0.0, 9.16], [-9.11, 2.63, 10.14], [-6.83, 1.31, 11.07], [-9.11, -0.0, 12.02], [-9.11, 2.63, 12.96], [-6.83, 1.31, 13.89], [-9.1, 0.01, 14.84], [-9.11, 2.62, 15.73], [-6.81, 1.31, 16.69], [-9.09, -0.01, 17.55], [-9.15, 2.53, 18.58], [-6.64, 1.36, 19.27], [-4.55, 2.63, 7.47], [-2.27, 1.31, 8.4], [-4.55, -0.0, 9.16], [-4.55, 2.63, 10.14], [-2.28, 1.31, 11.07], [-4.55, -0.0, 12.02], [-4.55, 2.63, 12.96], [-2.28, 1.31, 13.89], [-4.55, 0.01, 14.84], [-4.54, 2.63, 15.73], [-2.24, 1.34, 16.72], [-4.52, 0.02, 17.56], [-4.44, 2.65, 18.58], [-2.11, 1.16, 19.44], [-6.83, 6.57, 7.47], [-4.55, 5.26, 8.4], [-6.83, 3.94, 9.16], [-6.83, 6.57, 10.14], [-4.55, 5.26, 11.07], [-6.83, 3.94, 12.02], [-6.83, 6.57, 12.96], [-4.55, 5.26, 13.89], [-6.83, 3.94, 14.86], [-6.84, 6.58, 15.73], [-4.56, 5.28, 16.69], [-6.83, 3.95, 17.54], [-6.9, 6.66, 18.58], [-4.67, 5.42, 19.27], [-9.1, -5.26, 7.47], [-9.1, 5.26, 8.4], [-11.38, 3.94, 9.16], [-9.11, -5.26, 10.14], [-9.11, 5.26, 11.07], [-11.38, 3.94, 12.02], [-9.11, -5.26, 12.96], [-9.11, 5.26, 13.89], [-11.38, 3.93, 14.84], [-9.1, -5.27, 15.74], [-9.12, 5.25, 16.69], [-11.38, 3.91, 17.55], [-9.12, -5.26, 18.71], [-9.17, 5.08, 19.27], [-2.27, 6.57, 7.47], [-9.1, -2.63, 8.4], [-2.28, 3.94, 9.16], [-2.28, 6.57, 10.14], [-9.11, -2.63, 11.07], [-2.28, 3.94, 12.02], [-2.28, 6.57, 12.96], [-9.11, -2.63, 13.89], [-2.29, 3.94, 14.84], [-2.29, 6.58, 15.74], [-9.1, -2.63, 16.61], [-2.28, 3.96, 17.54], [-2.27, 6.58, 18.71], [-9.1, -2.64, 19.1], [-2.27, -1.32, 7.47], [-2.27, 9.2, 8.4], [-4.55, 7.88, 9.16], [-2.28, -1.32, 10.14], [-2.28, 9.2, 11.07], [-4.55, 7.89, 12.02], [-2.28, -1.31, 12.96], [-2.28, 9.2, 13.89], [-4.56, 7.89, 14.84], [-2.28, -1.32, 15.73], [-2.26, 9.15, 16.71], [-4.57, 7.9, 17.55], [-2.27, -1.32, 18.45], [-2.47, 9.13, 19.43], [-7.76, -5.41, 30.93], [-2.81, 3.91, 30.93], [-1.97, -0.4, 30.93], [-4.57, 1.32, 30.54], [-9.26, -5.7, 30.26], [-1.81, 2.76, 30.26], [-1.48, 1.04, 30.26], [-2.15, 1.8, 28.78], [-0.48, 1.23, 28.78], [-0.82, 2.95, 28.78], [-2.27, -1.3, 28.2], [-3.55, 1.53, 27.84], [-5.24, 2.12, 27.84], [-4.91, 0.36, 27.84], [-5.57, 1.15, 26.4], [-3.89, 0.56, 26.4], [-4.22, 2.3, 26.4], [-1.15, 1.99, 25.9], [-6.97, 0.87, 25.47], [-2.96, -0.52, 25.51], [-3.75, 3.64, 25.49], [-7.84, -5.45, 24.02], [-2.72, 3.82, 24.06], [-1.94, -0.33, 24.09], [-4.58, 1.33, 23.49], [-9.22, -5.79, 23.08], [-1.8, 2.71, 23.14], [-1.47, 0.96, 23.13], [-2.24, 1.74, 21.71], [-0.53, 1.14, 21.56], [-0.8, 2.91, 21.7], [-2.29, -1.29, 21.53], [-3.68, 1.61, 20.82], [-5.27, 2.1, 20.79], [-4.98, 0.36, 20.56], [-4.35, 4.45, 30.93], [-8.5, 5.88, 30.93], [-7.67, 1.57, 30.93], [-10.26, 3.3, 30.54], [-5.84, 4.16, 30.26], [-7.5, 4.73, 30.26], [-7.17, 3.01, 30.26], [-7.84, 3.77, 28.78], [-6.17, 3.2, 28.78], [-6.51, 4.93, 28.78], [-7.97, 0.67, 28.2], [-9.24, 3.5, 27.84], [-10.93, 4.09, 27.84], [-10.6, 2.33, 27.84], [-2.16, 11.0, 26.4], [-9.58, 2.53, 26.4], [-9.91, 4.28, 26.4], [-6.84, 3.96, 25.9], [-3.55, 10.73, 25.51], [-8.66, 1.45, 25.49], [-9.45, 5.62, 25.47], [-4.42, 4.39, 24.05], [-8.41, 5.84, 24.05], [-7.68, 1.66, 24.05], [-10.23, 3.33, 23.49], [-5.82, 4.12, 23.15], [-7.48, 4.76, 23.15], [-7.21, 3.0, 23.15], [-7.85, 3.84, 21.7], [-6.22, 3.15, 21.7], [-6.44, 4.89, 21.7], [-8.25, 0.53, 21.36], [-9.23, 3.54, 20.79], [-10.89, 4.15, 20.54], [-10.44, 2.4, 20.82], [-8.9, 0.5, 30.93], [-3.95, 9.83, 30.93], [-3.11, 5.51, 30.93], [-5.71, 7.24, 30.54], [-10.4, 0.22, 30.26], [-2.95, 8.67, 30.26], [-2.62, 6.95, 30.26], [-3.29, 7.72, 28.78], [-1.62, 7.14, 28.78], [-1.96, 8.87, 28.78], [-3.41, 4.62, 28.2], [-4.69, 7.44, 27.84], [-6.38, 8.03, 27.84], [-6.04, 6.27, 27.84], [-6.71, 7.06, 26.4], [-5.03, 6.47, 26.4], [-5.36, 8.22, 26.4], [-2.28, 7.9, 25.9], [-5.83, -5.03, 25.48], [-4.1, 5.39, 25.47], [-4.9, 9.56, 25.51], [-9.02, 0.46, 24.06], [-3.9, 9.75, 24.09], [-3.11, 5.59, 24.01], [-5.7, 7.22, 23.49], [-10.44, 0.22, 23.14], [-3.02, 8.7, 23.13], [-2.71, 6.96, 23.07], [-3.34, 7.81, 21.55], [-1.67, 7.14, 21.69], [-1.95, 8.98, 21.71], [-3.17, 4.44, 21.36], [-4.66, 7.38, 20.54], [-6.4, 7.85, 20.83], [-6.0, 6.24, 20.8], [-3.21, -1.47, 30.93], [-7.36, -0.03, 30.93], [-6.53, -4.35, 30.93], [-9.12, -2.62, 30.54], [-4.71, -1.75, 30.26], [-6.37, -1.18, 30.26], [-6.03, -2.91, 30.26], [-6.7, -2.14, 28.78], [-5.04, -2.71, 28.78], [-5.37, -0.99, 28.78], [-6.83, -5.24, 28.2], [-8.1, -2.41, 27.84], [-9.79, -1.82, 27.84], [-9.46, -3.58, 27.84], [-1.02, 5.09, 26.4], [-8.44, -3.38, 26.4], [-8.77, -1.64, 26.4], [-5.7, -1.95, 25.9], [-2.4, 4.83, 25.47], [-7.53, -4.46, 25.47], [-8.31, -0.31, 25.47], [-3.3, -1.48, 24.09], [-7.3, -0.08, 24.02], [-6.5, -4.23, 24.06], [-9.12, -2.61, 23.57], [-4.65, -1.72, 23.13], [-6.31, -1.11, 23.09], [-6.0, -2.88, 23.14], [-6.68, -2.11, 21.7], [-4.95, -2.78, 21.71], [-5.27, -1.0, 21.56], [-6.84, -4.91, 21.36], [-8.15, -2.35, 20.98], [-9.83, -1.9, 20.97], [-9.39, -3.58, 20.98]], "largest_force_eV_per_A": 0.079}, "run_times": ["structure search with the learned potential PET-MAD and D3 (238 atoms): 348 s on 16 vCPUs (Intel Xeon).", "r²SCAN+rVV10 relaxation of a slab in our DFT code, 5 runs (98 to 238 atoms): 96 to 1,307 s each on 16 vCPUs (AMD EPYC).", "r²SCAN+rVV10 single point of a slab in our DFT code, 2 runs (238 atoms): 455 to 487 s each on 60 vCPUs (AMD EPYC, Intel Xeon).", "r²SCAN+rVV10 single point of a slab in our DFT code, 3 runs (98 to 140 atoms): 219 to 605 s each on 16 vCPUs (Intel Xeon)."]}